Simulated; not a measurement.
{"formula": "CaCr4O8", "space_group": "R-3m", "property": "relaxed structure and formation energy", "method": {"name": "r²SCAN+U (U = 1 eV on Cr)", "program": "dft", "known_error": "On oxides and halides with a U in our tests, it missed measured formation enthalpies by 0.03 eV per atom and volumes by 1% on average. Its competing phases and elements may have used any of our builds. Put on one zero, their energies agreed within 0.13 meV per atom in nine of ten, but about one magnetic run in fifty ended in another state."}, "notes": ["A learned potential took the relaxation's first steps, and DFT finished it. No distortion of lower symmetry was looked for, except any that an order of spins or orbitals brings, so the crystal may be unstable against one.", "The hull is built from a list of measured and predicted phases of these elements, in the same method. Most of those were relaxed by a learned potential and then loosely by DFT, which in a few left the potential's cell as it was.", "The energies of the metals with a U, and of O₂, F₂ and Cl₂, each have a shift that is fitted to measured formation enthalpies.", "The states at the Fermi level are averaged over about 0.1 eV.", "A label such as Cr1 counts that element's sites, in the structure's order.", "The formation energy is relative to fcc Ca, Cr's fitted energy and O₂'s fitted energy.", "Our list of phases has no other structure of this formula, so none was compared.", "The relaxed crystal is itself among the listed phases, one from the Materials Project.", "r²SCAN+U can choose the wrong magnetic order, or give one to a crystal that really has none."], "caution": "Some of these results are doubtful; see the notes after them.", "values": {"formation_energy_eV_per_atom": -2.351, "energy_above_hull_meV_per_atom": 108, "band_gap_eV": 0.0, "states_at_fermi_level_per_eV_per_atom": 0.32, "unenhanced_sommerfeld_coefficient_mJ_per_K2_per_mol_of_atoms": 0.75, "density_g_per_cm3": 3.88, "volume_Å3_per_atom": 12.39, "magnetic_order": "ferromagnetic", "kind_of_order_is_decided_in_this_method": false, "net_moment_μB_per_formula_unit": 10.0, "dimensions_of_bonding": 3, "is_polar": false, "nearest_neighbours_Å": {"Cr–O": 1.92, "Ca–O": 2.4}, "neighbours": {"Ca": "6 O at 2.40 Å", "Cr1": "6 O at 1.98 Å [CrO₆ octahedron, angles 84 to 96°]", "Cr2": "6 O (2 at 1.92 and 4 at 1.95 Å) [CrO₆ octahedron, angles 83 to 97°]", "O1": "3 Cr at 1.92 Å", "O2": "3 Cr (2 at 1.95 and 1 at 1.98 Å) and 1 Ca at 2.40 Å"}, "shortest_distances_of_other_pairs_Å": {"Cr–Cr": 2.9, "Ca–Cr": 3.23}, "lowest_mixture_of_other_formulas": [{"formula": "Cr2O3", "space_group": "R-3c", "share_of_atoms": 0.513, "formation_energy_eV_per_atom": -2.375, "structure_is_from": "the Materials Project"}, {"formula": "CaCrO4", "space_group": "I4_1/amd", "share_of_atoms": 0.308, "formation_energy_eV_per_atom": -2.456, "structure_is_from": "the Materials Project"}, {"formula": "CaCr2O4", "space_group": "Pnma", "share_of_atoms": 0.179, "formation_energy_eV_per_atom": -2.708, "structure_is_from": "the Materials Project"}], "energy_above_that_mixture_meV_per_atom": 108}, "structure": {"cell": {"a": 5.809, "c": 16.529}, "sites": [["Ca", "3a", 0, 0, 0], ["Cr", "3b", 0, 0, 0.5], ["Cr", "9d", 0.5, 0, 0.5], ["O", "6c", 0, 0, 0.2229], ["O", "18h", 0.1645, 0.8355, 0.1052]], "relaxed_in": "r²SCAN+U (U = 1 eV on Cr)", "before_relaxation": {"source": "a calculated one from the Alexandria database", "space_group": "R-3m", "cell": {"a": 5.918, "c": 16.72}, "sites": [["Ca", "3a", 0, 0, 0], ["Cr", "3b", 0, 0, 0.5], ["Cr", "9d", 0.5, 0, 0.5], ["O", "6c", 0, 0, 0.223], ["O", "18h", 0.1631, 0.8369, 0.1047]]}}, "notes_on_the_results": {"notes": ["Through its 6 O, Ca shares edges with 6 Cr, and corners with 6 Cr. Through its 6 O, Cr1 shares edges with 6 Cr, and corners with 6 Ca. Through its 6 O, Cr2 shares edges with 2 Ca and 6 Cr.", "The magnetic order is undecided, since the lowest states are too close to rank with confidence.", "Occupations of the d shells' natural orbitals, out of 1 for each spin, with U = 1 eV on Cr: Cr1, majority 0.97 × 2, 0.85, 0.33 × 2 and minority 0.25 × 2, 0.10 × 2, 0.09; Cr2, majority 0.98, 0.96, 0.68, 0.39, 0.37 and minority 0.29, 0.28, 0.13, 0.11 × 2.", "The electrons with a U may settle in several states, and this is the lowest that a search found in this cell.", "The crystal comes out as a metal with its U, which suits insulators: a U favours moments, and an order of charges or orbitals that would open a gap can be missed."]}, "run_times": {"relaxation_and_ground_state": ["The learned potential PET-OMat, first guess at the structure, which DFT may not use (13 atoms): 7 s on 4 vCPUs (Intel Xeon).", "r²SCAN+U single point, 19 runs (13 atoms): from 8 s (50 k-points, spin-polarised, light settings) to 28 s (196 k-points, spin-polarised, light settings) on 4 vCPUs (Intel Xeon), summing to 5.7 min.", "r²SCAN+U single point, 18 runs (spin-polarised): from 8 s (26 atoms, 98 k-points, light settings) to 57 s (26 atoms, 392 k-points) on 16 vCPUs, summing to 5.2 min.", "r²SCAN+U search for the lowest filling of the orbitals, 2 runs (13 atoms, 16 k-points, spin-polarised, light settings): 11 to 39 s each on 4 vCPUs (Intel Xeon).", "r²SCAN+U relaxation, 4 runs (spin-polarised): from 9 s (13 atoms, 245 k-points, 6 steps) to 42 s (26 atoms, 60 k-points, 10 steps) on 16 vCPUs (AMD EPYC), summing to 92 s.", "r²SCAN+U single point with band energies, 2 runs (13 atoms, 784 k-points, spin-polarised): 13 s (bands at 24 k-points) and 17 s (bands at 165 k-points) on 16 vCPUs (AMD EPYC).", "Together these used 2.4 vCPU-hours."]}}